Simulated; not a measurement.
{"formula": "Ta3N5", "space_group": "Cmcm", "property": "a calculation that gave no result", "of": {"calculation": "full electron–phonon transport", "settings": {"carriers": "holes"}}, "method": {"name": "An attempt at the Boltzmann equation with all phonons and electron–phonon matrix elements in PBEsol at the structure given", "program": "ABINIT 10.8.3, and our DFT code for HSE06's bands"}, "notes": ["The remaining notes are on the crystal's structure and ground state.", "The gap in r²SCAN is typically 20 to 30% too narrow, by our tests."], "structure": {"cell": {"a": 3.873, "b": 10.26, "c": 10.296}, "sites": [["Ta", "4c", 0, 0.1968, 0.25], ["Ta", "8f", 0, 0.1334, 0.56], ["N", "4c", 0, 0.7631, 0.25], ["N", "8f", 0, 0.047, 0.1188], ["N", "8f", 0, 0.3079, 0.0741]], "relaxed_in": "r²SCAN", "starting_structure": "a measured one from the Crystallography Open Database"}, "ground_state": {"method": "r²SCAN", "program": "our DFT code", "energy_above_hull_meV_per_atom": 0, "magnetic_order": "none"}, "notes_on_the_results": {"notes": ["It was stopped before it finished."]}, "run_times": {"this_calculation": ["ABINIT, PBEsol search for band valleys with its ground state (16 atoms, bands with spin–orbit coupling): 2.8 h on 32 vCPUs (AMD EPYC).", "ABINIT, PBEsol DFPT electron–phonon coupling with its ground state and iterative Boltzmann mobilities, unfinished (16 atoms, 32-point q-mesh, bands with spin–orbit coupling): 20 h on 60 vCPUs (Intel Xeon)."]}}